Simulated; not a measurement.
{"formula": "Li2FeI4", "space_group": "P-42m", "property": "magnetic ordering temperature, exchange couplings and magnons", "method": {"name": "r²SCAN+U+rVV10 (U = 2.5 eV on Fe) fit to collinear orders' energies, with a classical Monte Carlo", "program": "The DFT code and UppASD 6.0.2", "known_error": "On oxides and fluorides with a U it was mostly too low, and came within a quarter of the measured ordering temperature for 7 of 9 in our first test but only 1 of 11 in a second, where it gave 0.1 to 2 times the measured one, and it was far too high for a ferromagnetic iodide."}, "notes": ["The couplings are from the energies of collinear orders, with the relaxed crystal held. 14 runs were made, in cells of up to 28 atoms. The k-meshes have 9 to 27 points.", "The Curie–Weiss temperature is much rougher than an ordering temperature, and can have the wrong sign where couplings compete.", "A coupling's neighbours are the number of such pairs that an atom of its first site has, on average.", "With the same couplings, quantum spins S would have mean-field and Curie–Weiss temperatures (S + 1)/S times as large as these classical ones.", "With a U the couplings and magnons may still be too strong. Classical spins order too low, which can hide that in the temperature.", "The values leave out spin–orbit coupling.", "The remaining notes are on the crystal's structure and ground state.", "In our tests on five chlorides and bromides, the gap in r²SCAN with a U was up to 1.5 eV too narrow.", "With spin–orbit coupling a gap in r²SCAN+U+rVV10 is usually too narrow, so it needn't be nearer the real one than the gap without.", "r²SCAN+U+rVV10 can choose the wrong magnetic order, or give one to a crystal that really has none."], "caution": "Some of these results are doubtful; see the notes after them.", "values": {"neel_temperature_K": 1.4, "mean_field_temperature_K": 2.9, "curie_weiss_temperature_K": -7.0, "model_keeps_the_order": true, "magnon_bandwidth_meV": 0.64, "mean_spins_with_what_they_induce_μB": {"Fe": 4.0}, "chief_couplings": [{"pair": "Fe–Fe", "distance_Å": 6.16, "neighbours": 2, "spins": "parallel", "J_meV": 0.0}, {"pair": "Fe–Fe", "distance_Å": 6.26, "neighbours": 4, "spins": "half opposed", "J_meV": -0.04}, {"pair": "Fe–Fe", "distance_Å": 8.78, "neighbours": 8, "spins": "half opposed", "J_meV": -0.12}, {"pair": "Fe–Fe", "distance_Å": 8.85, "neighbours": 4, "spins": "opposed", "J_meV": -0.19}]}, "structure": {"cell": {"a": 6.256, "c": 6.164}, "sites": [["Li", "2e", 0.5, 0, 0], ["Fe", "1b", 0.5, 0.5, 0.5], ["I", "4n", 0.2476, 0.2476, 0.2621]], "relaxed_in": "r²SCAN+U+rVV10 (U = 2.5 eV on Fe)", "starting_structure": "a calculated one, made by putting other elements into a structure from the Materials Project or the Crystallography Open Database and relaxing it with the learned potential PET-OMat"}, "ground_state": {"method": "r²SCAN+U+rVV10", "program": "dft", "energy_above_hull_meV_per_atom": 30, "magnetic_order": "antiferromagnetic"}, "notes_on_the_results": {"notes": ["They are fitted to E = −Σ J e·e over pairs of unit vectors, so a positive J favours parallel spins. There are 4 couplings, out to 8.8 Å, which take in those of longer bonds. The fit misses the energies by 0.00 meV per spin, where those energies span 1.3 meV per spin.", "All of one atom's couplings add up to: Fe +0.76 meV. In such a sum each counts as positive where it favours this order. In the model, parallel spins lie 1.3 meV per spin above this order, with the structure held.", "In the model this order is stable against every small turn, so no spiral, canting or other order lies lower.", "In one direction its order has next to no stiffness, since its layers or chains are hardly coupled or since couplings cancel, and a lone layer or chain of such spins never quite orders. So the Monte Carlo's figure is only an estimate: the temperature at which the order spreads across the finite sample that was simulated, or across one of its layers. Whether and where the real crystal orders would depend on its anisotropy and on quantum fluctuations, which are left out. Couplings that oppose this order cancel 42% of those that favour it. The Monte Carlo's figure is sensitive to errors in that share.", "The magnons are from linear spin-wave theory without anisotropy, and long waves travel at 0.61 km/s in the fastest direction and 0.05 in the slowest. But the long waves depend too much on distant couplings for that to be given as a value."]}, "run_times": {"this_property": ["r²SCAN+U+rVV10 single point, 12 runs (spin-polarised): from 19 s (14 atoms, 3×3×3 k-mesh) to 45 s (28 atoms, 9 k-points) on 4 vCPUs (Intel Xeon), summing to 6.5 min.", "r²SCAN+U+rVV10 single point, 2 runs (28 atoms, 12 k-points, spin-polarised): 15 to 37 s each on 16 vCPUs (Intel Xeon).", "UppASD, classical Heisenberg Monte Carlo temperature scan with the model's ground state and spin waves (2 spins and 18 couplings per cell, supercells of some thousands of spins): 25 s on 16 vCPUs (AMD EPYC).", "Together these used 46 vCPU-minutes."]}}